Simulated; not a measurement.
{"formula": "Ca2MgAu3Ge4", "space_group": "P-4m2", "property": "optical response and colour of a metal", "method": {"name": "r²SCAN", "program": "dft", "known_error": "In our tests on 21 metals, its reflectance near 633 nm missed the measured one by 4 percentage points in the median, but by 19 to 28 in copper, TiN and AuAl₂, and in an earlier test by 38 in VN."}, "notes": ["The spectrum is that of independent particles, without local fields or spin–orbit coupling. The free electrons' damping isn't calculated, but taken as 0.1 eV. The transitions between bands are smeared by 0.1 eV, and their lifetimes, which would smooth peaks and dips, are left out.", "A reflectance is a flat surface's at normal incidence, and the colour is that of its mirror reflection in daylight. They and ε are means over polarisations. The film is free-standing and has that mean ε, and the sunlight is AM1.5G. The sphere is far smaller than the wavelength, and a value for a range is a mean over photon energy. The dip is the lowest clear local minimum from 390 to 750 nm, and its place is only rough.", "r²SCAN puts the filled d bands of Au too high, so any transitions from them begin too low, in a true metal by some tenths of an eV.", "The lowest plasmon is taken as the first energy at which ε₁ rises through zero with an ε₂ under 2, or under 5 if that zero is sharp. The strongest peak of energy loss can lie far higher. Over 8 eV ε₁ often grazes zero, so the plasmon can be many eV wide, and another zero could have counted. Its energy hasn't been tested against measurement."], "values": {"unscreened_plasma_energy_of_free_electrons_eV": 4.26, "least_unscreened_plasma_energy_over_polarisations_eV": 3.26, "polarisation_of_plasmon_and_onset": "across c", "lowest_plasmon_eV": 13.99, "interband_onset_eV": null, "reflectance_percent": {"450 nm": 44, "550 nm": 46, "633 nm": 50, "650 nm": 50}, "permittivity_at_633_nm": {"ε1": 1.2, "ε2": 14}, "dip_in_reflectance": {"wavelength_nm": 470, "reflectance_percent": 43}, "interband_ε2": {"0.5 eV": 65, "0.75 eV": 41, "1 eV": 26, "1.25 eV": 25, "1.5 eV": 12, "2 eV": 13, "3 eV": 12, "5 eV": 6.5}, "colour_CIELAB": {"L*": 74, "a*": 2, "b*": 3, "C*": 4}, "sunlight_absorbed_by_an_opaque_piece_percent": 42, "daylight_through_a_10_nm_film_percent": 32, "width_of_hyperbolic_range_eV": 0.0, "absorption_of_a_small_sphere_in_water_um2_per_um3": {"400 to 700 nm": 19, "700 to 1350 nm": 7.2}, "mean_interband_ε2_from_800_to_2500_nm": 31}, "structure": {"cell": {"a": 4.239, "c": 11.438}, "sites": [["Ca", "2g", 0, 0.5, 0.2486], ["Mg", "1a", 0, 0, 0], ["Au", "1b", 0.5, 0.5, 0], ["Au", "2g", 0, 0.5, 0.639], ["Ge", "1c", 0.5, 0.5, 0.5], ["Ge", "1d", 0, 0, 0.5], ["Ge", "2g", 0, 0.5, 0.8568]], "relaxed_in": "r²SCAN", "starting_structure": "a calculated one from the Alexandria database"}, "ground_state": {"method": "r²SCAN", "program": "dft", "energy_above_hull_meV_per_atom": 96, "magnetic_order": "none"}, "notes_on_the_results": {"notes": ["The free electrons' plasma energy is 4.26 eV (4.7 across c and 3.3 along c). The plasmon is given for light polarised across c, where the crystal conducts best. That polarisation's ε₁ first rises through zero at 2.28 eV, but with an ε₂ of 9.3 that is too damped to count as a plasmon. The lowest zero that is sharp, or has little loss, is the plasmon at 13.99 eV.", "Up to 8 eV, the mean ε₂ of the transitions between bands has a local peak of 14 at 2.2 eV. For light polarised across c, the ε₂ of the transitions between bands is already over 1 at 0.3 eV, the lowest energy that is looked at, so no onset is given. A clear window, in which it stays under 1 just above the plasmon, is looked for only where the plasmon lies under 5 eV.", "At 633 nm, by axis, ε is −3.2 + 10i across c and 9.9 + 20i along c.", "The absorption of a small sphere of it in water has no strong, clear peak between 0.5 and 5 eV, but rises to 81 μm² per μm³ by 5 eV. The sphere's plasmon needs ε₁ near −3.5 and a small ε₂.", "From 2.39 eV to 3.60 eV, ε₁ is negative for one polarisation and positive for another, and that is the widest of several such stretches. But to count as hyperbolic it has to be larger in size than ε₂ in both, and no such range is 0.05 eV wide. Within that stretch it comes nearest at 3.08 eV, where ε is 2.1 + 12i across c and −2.3 + 14i along c."]}, "run_times": {"this_property": ["r²SCAN single point with independent-particle optics (10 atoms, 300 k-points, 75-point k-mesh for the optics, 142 bands, k·p interpolation between the k-points): 1.9 min on 4 vCPUs (Intel Xeon)."]}}